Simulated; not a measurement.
{"formula": "Sr2CuPuS5", "space_group": "Cmc2_1", "property": "orbital make-up of the electronic states", "method": {"name": "r²SCAN, with Löwdin's projections of the states", "program": "our DFT code", "known_error": "In our tests on 61 crystals, our DFT code and VASP agreed within 0.05 eV on a centre and 1 point on a share nine times in ten, but another choice of orbitals often changes a share by 10 to 60% of itself, and typically moves a centre by 0.1 eV, or by 0.3 for an early metal's d and 0.7 for a metal's p."}, "notes": ["Our DFT code projects the states on free atoms' orbitals, made orthogonal by Löwdin's method, and our own script averages over energy, so counts and shares are approximate.", "A shell's centre is the mean energy of the middle 80% of its filled states, over all its element's atoms, and its marks are the means around their 10% and 90% points. Its count includes its share of the bonds, so a formally empty shell has one too.", "Energies are from the valence-band top, and states are counted down to −12 eV, or −17 for Pu 6d and S 3p. A shell may have gaps between its marks, so its centre is a mean and needn't be a level. Weight in a distant band can pull a mark far out, and the centre too.", "In reality the 5f states of Pu are much changed by spin–orbit coupling and by correlation, which are left out, so their figures are only a rough guide.", "The shares of the highest filled and the lowest empty state are means over any states that are degenerate with them. Those within 0.3 eV can differ, since a flatter band nearby can outweigh that state.", "The rest of the states lies in shells that aren't named, such as most elements' outer s, or in no orbital, as between the atoms. Most metals' empty p shells aren't projected on, so their neighbours' counts and shares take in part of that weight.", "The empty d shell of Sr is projected on for the shares, and not for the counts.", "The d shells of Sr and Pu are wide enough to take in part of the neighbours' states, so their weight in the filled states can be too high.", "The remaining notes are on the crystal's structure and ground state.", "A partly filled 5f shell has several states in r²SCAN, and a calculation can end in one that is up to 0.1 eV per atom above the lowest, with another gap and another ranking of the magnetic orders.", "r²SCAN puts the filled 5f levels of plutonium too high and the empty ones too low, so the real gap may be much wider than r²SCAN's.", "The ground state's band edges weren't searched for again with spin–orbit coupling, so its gap with that may be too wide. The ground state's two gaps alone don't show whether spin–orbit coupling has inverted the bands.", "r²SCAN can choose the wrong magnetic order, or give one to a crystal that really has none."], "caution": "The crystal's structure or ground state is in some doubt; see the notes after the results.", "values": {"filled_shells": {"Cu 3d": {"electrons_per_atom": 9.5, "centre_eV": -2.51, "lower_mark_eV": -3.8, "upper_mark_eV": -0.8}, "Pu 6d": {"electrons_per_atom": 2.5, "centre_eV": null, "lower_mark_eV": null, "upper_mark_eV": -1.6}, "Pu 5f": {"electrons_per_atom": 5.1, "centre_eV": -1.38, "lower_mark_eV": -2.4, "upper_mark_eV": -0.5}, "S 3p": {"electrons_per_atom": 4.9, "centre_eV": -2.19, "lower_mark_eV": -3.9, "upper_mark_eV": -0.6}}, "shares_within_0.3_eV_of_the_valence_band_top_percent": {"S 3p": 53, "Cu 3d": 21, "Pu 5f": 20, "Sr 4d": 2, "Pu 6d": 1, "the rest": 2}, "shares_within_0.3_eV_of_the_conduction_band_bottom_percent": {"S 3p": 53, "Cu 3d": 23, "Pu 5f": 17, "Pu 6d": 2, "Sr 4d": 2, "the rest": 3}, "shares_of_the_highest_filled_state_percent": {"S 3p": 55, "Cu 3d": 25, "Pu 5f": 14, "Sr 4d": 3, "Pu 6d": 1, "the rest": 2}, "shares_of_the_lowest_empty_state_percent": {"S 3p": 48, "Cu 3d": 24, "Pu 5f": 19, "Sr 4d": 3, "Pu 6d": 2, "the rest": 3}}, "structure": {"cell": {"a": 4.029, "b": 17.196, "c": 12.215}, "sites": [["Sr", "4a", 0, 0.1143, 0], ["Sr", "4a", 0, 0.1194, 0.3553], ["Cu", "4a", 0, 0.4415, 0.2592], ["Pu", "4a", 0, 0.1969, 0.67], ["S", "4a", 0, 0.0397, 0.679], ["S", "4a", 0, 0.3002, 0.0221], ["S", "4a", 0, 0.307, 0.3195], ["S", "4a", 0, 0.3495, 0.676], ["S", "4a", 0, 0.4981, 0.9217]], "relaxed_in": "r²SCAN", "starting_structure": "a calculated one from the Alexandria database"}, "ground_state": {"method": "r²SCAN", "program": "our DFT code", "energy_above_hull_meV_per_atom": 49, "magnetic_order": "antiferromagnetic"}, "notes_on_the_results": {"notes": ["Part of Pu 6d lies far down, among the s bands, which pull its lower mark down to −12.3 eV, and can pull its centre too, which comes out at −4.84 eV, so neither is given as a value.", "The remaining notes are on the crystal's structure and ground state.", "The ground state's moments on plutonium are the spins alone, without the orbital moments that spin–orbit coupling brings. The real moments on plutonium, and their order, may be quite different, or they may vanish.", "In its magnetic order, a distortion shifts atoms by up to 0.05 Å, which is averaged out in the structure that is given."]}, "run_times": {"this_property": ["Our DFT code, r²SCAN single point with density of states, 2 runs (36 atoms, 48 k-points, 245-point k-mesh for the density of states, spin-polarised): 28 to 32 min each on 16 vCPUs (Intel Xeon).", "Of these, the runs added for the analysis of the shells (methods run: r²SCAN) used 7.6 vCPU-hours.", "Of these, the runs added for the analysis of the band edges (methods run: r²SCAN) used 8.6 vCPU-hours.", "A calculation may also rest on runs that weren't added for it."]}}